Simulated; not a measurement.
{"film": "amorphous InGaZnO₄", "defect": "two H in an oxygen vacancy", "method": "Plane-wave PAW DFT in VASP 6.6.1, with the potentials In_d, Ga_d_GW, Zn, O and H, at 450 eV, in a periodic amorphous cell of about 72 metal atoms, made self-consistent at the one k-point (¼, ¼, ¼). Each run begins with a rough one in PBEsol, which in a charged cell gives a BRMIX warning, as it starts from neutral atoms. Every run is a single point at a structure that r²SCAN relaxed in our DFT code, in a cell that a learned potential had quenched. A defect's structure is a minimum from a search about one site. It needn't be the lowest there, nor its charge the stable one. The cell has one defect for about 100 O, and a uniform background cancels any charge. Its O are matched to the perfect film's by the least movement, which also names any vacant site, and a distance from the defect is from the nearest of that site and its H. r²SCAN and LAK are meta-GGAs, and HSE06 is a screened hybrid. A quadrupole coupling, as NMR sees it, is C_Q = eQV_zz/h, where V_zz is the largest principal value in size of the electric field gradient at the nucleus, with the atoms at rest and no spin. η is that tensor's asymmetry, from 0 to 1, and near 1 the sign of C_Q means little. Q is 2.85783 for ²H, −25.58 for ¹⁷O, 772 for ¹¹⁵In, 107 for ⁷¹Ga and 122 for ⁶⁷Zn, in mb (Pyykkö, Mol. Phys. 116, 1328, 2018), the last good to 8%. The cores are frozen, so their polarisation is left out. The atoms described are any H, any hydroxyl's O, the nearest metal to any H on metal and, where electrons are trapped, the nearby metal or pair of metals whose spheres gain most s electrons in r²SCAN. Beside an H, those must also match the metals that hold the electrons in our DFT code. If that leaves no O or no metal, the most changed one is added, which is that within 4 Å whose 1s level the defect moves most, up or down. In, Ga and Zn count as bonded to O within 2.65, 2.35 and 2.5 Å, and to H within 2.45, 2.2 and 2.25, and H to O within 1.3.", "film's_making": "The film is modelled by 8 cubic, periodic and stoichiometric cells of 168 atoms, with no surface and no hydrogen of their own. A learned potential cooled each from a melt, at 10 K/ps from 1,900 to 700 K, at no pressure. r²SCAN relaxed the cells to zero pressure, though a cube keeps a shear stress of about 1 GPa, and aged them: it put a vacancy (neutral, and +2) or a proton at each O, or a hydride beside each metal atom, relaxed, undid that and relaxed again, and kept any form that was over 0.04 eV lower with no O–O or metal–metal bond. A wider search can still find lower ones. A sputtered or ALD film isn't made so, and its structure may differ.", "known_errors": "Against PySCF's r²SCAN with all electrons in 11 small molecules, the gradients at In, Ga and Zn were on average 10 to 12% too small with the usual potentials, and 2 to 4% with semicore ones, which free the next s and p shells. With either they were about 4% too small at O, and 3% too large at H. In four cells of amorphous InGaZnO₄, semicore potentials raised In's by 10%, Ga's by 9% and Zn's by 4%. No value here is corrected for that. In five defects' cells with the usual potentials, a cutoff of 600 eV or four k-points moved an element's in r²SCAN by under 1% on average. No larger cell was tried, and no second code has repeated a film.", "lab_check": "Against seven measured couplings of Zn, Ga and O in crystalline oxides and hydroxides, r²SCAN's median miss was 20%, which misses our bar of 15%, LAK's 20% and HSE06's 18%. r²SCAN's were 20 to 26% too small at three Ga, 43% at the one Zn, and up to 17% too large at three O. With semicore potentials, which we tried afterwards, its median miss was 18%. We found none at In or H, or in a film.", "series": "Quadrupole couplings: pairs of H in oxygen vacancies in amorphous InGaZnO₄", "cell": {"name": "cell 8, site 114", "atoms_with_no_defect": "In24 Ga24 Zn24 O96", "side_Å": 12.92, "film's_density_g/cm³": 5.84}, "charge": "+2", "hydrogen_is": "one H on metal and a hydroxyl", "metals_about_the_vacant_site_in_the_perfect_film": "Ga2Zn", "atoms_within_4_Å_of_the_defect_or_described_below,_by_their_numbers_in_this_cell,_xyz_in_Å": "the vacant site: -0.04 -0.11 -0.27; H 167: 0.00 0.00 0.00; H 168: -2.58 -2.81 0.58; O 80: -3.28 -2.86 -0.08; Ga 39: 1.62 0.55 -0.02; Ga 34: -1.43 0.81 0.60; O 146: -1.93 -5.24 0.29; Zn 55: -1.38 0.39 -2.38; O 142: -2.74 -0.30 1.10; In 20: -4.06 -0.92 -0.42; In 22: -3.72 -4.84 -0.68; O 101: -3.69 -2.43 3.06; O 145: -0.84 1.82 1.93; O 147: -2.12 1.62 -0.94; O 162: 2.66 -0.73 -0.80; O 81: 1.58 2.27 -0.67; O 137: 2.15 1.11 1.65; Ga 40: -5.13 -2.93 2.11; Ga 28: -0.36 -4.57 -0.46; O 78: -2.31 -1.12 -2.08; O 161: 0.55 -3.12 0.32; O 74: -5.53 -1.54 0.94; O 124: -1.24 -4.12 -2.08; O 118: -5.30 -4.50 1.10; O 149: -0.83 -3.77 3.20; Zn 59: -3.21 -0.50 2.99; O 151: -0.41 1.75 -3.15; O 116: 1.01 -1.48 3.01; Ga 46: 0.56 -3.09 2.20; Zn 49: 0.90 1.85 2.93; In 21: -1.27 -5.69 2.29; Ga 32: -1.46 -2.55 -2.95; Zn 69: -2.89 -3.77 4.17; O 135: 0.21 -2.00 -3.60; O 100: -5.15 -4.11 -1.99; In 2: 2.76 -2.85 -0.08; O 114: -3.16 -5.60 3.29", "nuclei": [{"nucleus": "²H of atom 167", "is": "an H on metal", "neighbours_(and_how_many_O_each_metal_has)": "Ga at 1.71 Å (3 O), Ga at 1.75 Å (3 O); nearest O at 2.78 and 2.83 Å", "C_Q_MHz": {"r²SCAN": 0.068, "LAK": 0.071, "HSE06": 0.071}, "η": {"r²SCAN": 0.25, "LAK": 0.24, "HSE06": 0.24}}, {"nucleus": "²H of atom 168", "is": "a hydroxyl's H", "neighbours_(and_how_many_O_each_metal_has)": "nearest O at 0.963 and 2.53 Å; its O has In at 2.12 Å (6 O), In at 2.12 Å (6 O)", "C_Q_MHz": {"r²SCAN": 0.311, "LAK": 0.312, "HSE06": 0.313}, "η": {"r²SCAN": 0.07, "LAK": 0.07, "HSE06": 0.06}}, {"nucleus": "¹⁷O of atom 80", "is": "a hydroxyl's O", "neighbours_(and_how_many_O_each_metal_has)": "In at 2.12 Å (6 O), In at 2.12 Å (6 O); H at 0.963 Å", "from_the_defect_Å": 0.96, "in_the_perfect_film": "Ga at 1.86 Å (4 O), In at 2.09 Å (5 O), In at 2.14 Å (6 O)", "moved_from_there_Å": 0.05, "in_the_perfect_film_in_r²SCAN": {"C_Q_MHz": 4.35, "η": 0.32}, "C_Q_MHz": {"r²SCAN": -7.47, "LAK": -7.75, "HSE06": -7.41}, "η": {"r²SCAN": 0.89, "LAK": 0.77, "HSE06": 0.94}}, {"nucleus": "⁷¹Ga of atom 39", "is": "the nearest metal to an H on metal", "neighbours": "O at 1.83, 1.84 and 1.84 Å; H at 1.71 Å; nearest metal Ga at 3.06 Å", "from_the_defect_Å": 1.71, "in_the_perfect_film": "O at 1.83, 1.84, 1.85 and 1.86 Å; nearest metal Ga at 3.07 Å", "moved_from_there_Å": 0.08, "in_the_perfect_film_in_r²SCAN": {"C_Q_MHz": 14.7, "η": 0.2}, "C_Q_MHz": {"r²SCAN": -17.0, "LAK": -16.9, "HSE06": -18.1}, "η": {"r²SCAN": 0.75, "LAK": 0.76, "HSE06": 0.76}}], "other_atoms_within_4_Å": {"columns": "the atom (and its neighbours), its distance from the defect in Å, C_Q in MHz in the perfect film in r²SCAN, the same here in r²SCAN, LAK and HSE06, and η here in r²SCAN", "rows": ["Ga 34 (3 O and 1 H, was 4 O) 1.75 23.0 26.8 26.9 28.4 0.82", "O 146 (In2Ga) 2.53 4.04 4.33 4.01 4.58 0.58", "Zn 55 (3 O, was 4 O) 2.55 37.4 -51.2 -50.9 -54.1 0.80", "O 142 (InGaZn) 2.57 5.46 5.04 4.63 5.26 0.30", "In 20 (6 O) 2.60 -248 -178 -177 -188 0.48", "In 22 (6 O, was 5 O) 2.65 438 344 340 361 0.83", "O 101 (GaZn2) 2.74 6.32 5.98 5.58 6.13 0.31", "O 145 (Ga2Zn) 2.78 4.35 4.71 4.44 4.88 0.67", "O 147 (InGa2Zn) 2.78 3.48 3.61 3.43 3.76 0.84", "O 162 (InGa2) 2.83 6.25 6.45 6.02 6.67 0.32", "O 81 (In2Ga) 2.85 4.78 4.70 4.32 4.99 0.41", "O 137 (InGa2Zn) 2.93 3.24 3.11 2.94 3.17 0.69", "Ga 40 (4 O) 2.98 -19.3 -19.2 -19.3 -20.1 0.66", "Ga 28 (5 O) 3.02 -18.8 13.0 13.1 13.5 0.65", "O 78 (In2GaZn) 3.08 2.75 2.77 2.59 2.81 0.30", "O 161 (InGa2) 3.12 6.22 5.48 5.17 5.60 0.41", "O 74 (In2Ga, was In3Ga) 3.23 3.43 4.62 4.19 4.90 0.31", "O 124 (Ga2Zn, was InGa2Zn) 3.25 -1.97 3.70 3.46 3.84 0.57", "O 118 (In2Ga2, was InGa2) 3.25 -4.01 -2.99 -2.92 -2.99 0.62", "O 149 (InGaZn2) 3.29 3.81 3.76 3.47 3.94 0.46", "Zn 59 (4 O) 3.40 24.6 22.7 23.2 23.1 0.16", "O 151 (In3Zn) 3.45 2.16 -2.52 -2.35 -2.63 0.63", "O 116 (Ga2Zn) 3.51 4.85 4.85 4.58 5.00 0.44", "Ga 46 (4 O) 3.54 -9.1 -8.6 -8.5 -8.9 0.41", "Zn 49 (4 O) 3.58 -24.7 -27.0 -27.2 -28.1 0.74", "In 21 (6 O) 3.60 126 -122 -122 -130 0.43", "Ga 32 (4 O) 3.71 11.8 12.7 12.7 13.3 0.90", "Zn 69 (5 O) 3.73 30.7 -28.3 28.9 -29.4 0.99", "O 135 (Ga2Zn) 3.84 4.07 4.59 4.21 4.77 0.87", "O 100 (In2Ga) 3.86 5.41 5.41 4.99 5.68 0.27", "In 2 (6 O) 3.92 -243 -262 -261 -275 0.73", "O 114 (In3Zn) 3.93 -1.91 -2.36 -2.25 -2.44 0.42"]}, "run_times": ["r²SCAN ground state, with core levels and field gradients, in VASP, 2 runs (168 to 169 atoms): 492 to 924 s each on 16 vCPUs (AMD EPYC, Intel Xeon).", "LAK ground state, with core levels and field gradients, in VASP (169 atoms): 1,007 s on 16 vCPUs (AMD EPYC).", "HSE06 ground state, with core levels and field gradients, in VASP (169 atoms): 2,951 s on 16 vCPUs (AMD EPYC)."]}